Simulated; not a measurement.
{"material": "amorphous In₉₃Si₇ oxide", "nominal_atomic_percent": {"In": 36.69, "O": 60.55, "Si": 2.76}, "how_its_cells_were_made": "The learned potential PET-MAD-S 1.6 cooled 6 melts of about 99 atoms (starting temperature 3300 to 3500 K) at 72 to 76 K/ps, with its pressure corrected to DFT's, to 45% of their starting temperature, and then to 300 K in a few ps. VASP, in r²SCAN+rVV10 without spin, then relaxed each glass's atoms and volume at 0 K. Springs kept the hot anions from pairing. So fast a quench leaves more disorder than a real glass has, and the composition may really crystallise or unmix.", "cell": "Number 5 of 6. One cell's values scatter about the glass's.", "atoms_in_the_cell": {"In": 36, "O": 60, "Si": 3}, "structure": {"method": "A learned potential's quench, last relaxed in r²SCAN+rVV10 by our DFT code.", "cubic_cell_side_angstrom": 10.939, "positions_angstrom": {"In": [[0.4, 6.54, 10.33], [2.84, 7.37, 7.73], [2.38, 9.42, 1.41], [7.06, 2.9, 1.82], [4.37, 6.01, 5.2], [9.48, 6.12, 2.15], [0.55, 8.71, 5.02], [5.19, 9.49, 6.81], [6.24, 3.67, 6.0], [8.71, 1.05, 3.85], [6.41, 6.57, 8.36], [0.1, 3.17, 1.58], [8.75, 9.92, 7.15], [3.49, 6.5, 0.38], [6.24, 7.08, 2.05], [8.55, 8.59, 10.18], [1.75, 1.36, 9.67], [3.55, 4.3, 8.84], [9.72, 3.86, 4.68], [5.6, 1.7, 9.19], [10.17, 9.29, 2.0], [5.07, 1.05, 3.82], [1.56, 6.46, 2.88], [0.42, 1.15, 6.48], [4.17, 8.93, 3.89], [3.86, 1.48, 0.95], [1.18, 5.03, 6.14], [7.94, 8.45, 4.44], [6.73, 10.17, 1.36], [9.9, 6.83, 7.31], [3.38, 3.77, 3.23], [9.58, 3.92, 9.74], [3.86, 1.47, 6.51], [4.28, 9.7, 9.83], [9.47, 0.87, 10.32], [1.57, 0.94, 3.41]], "O": [[3.07, 5.31, 7.06], [9.12, 9.99, 3.68], [0.98, 10.74, 5.01], [2.08, 1.58, 7.64], [0.78, 10.58, 1.9], [5.08, 4.29, 4.39], [10.7, 8.18, 9.09], [3.1, 2.03, 4.56], [2.22, 9.15, 8.73], [10.33, 4.99, 0.48], [5.55, 0.28, 10.86], [0.02, 10.16, 7.39], [1.55, 7.47, 0.9], [10.67, 7.62, 3.28], [5.14, 5.51, 9.98], [6.24, 9.06, 3.13], [7.62, 4.99, 9.48], [6.14, 3.09, 10.69], [4.53, 6.92, 3.18], [10.53, 1.94, 3.29], [9.72, 2.21, 8.38], [9.72, 7.63, 0.67], [1.09, 7.3, 6.56], [9.09, 0.97, 6.14], [0.39, 3.11, 5.81], [8.79, 10.33, 0.78], [9.53, 8.4, 5.9], [2.46, 6.07, 9.54], [2.39, 5.33, 4.44], [4.26, 10.53, 5.27], [4.89, 8.11, 8.49], [3.47, 2.58, 10.05], [3.74, 10.81, 2.55], [2.11, 2.42, 1.97], [10.15, 5.61, 5.66], [4.11, 8.45, 0.6], [7.06, 9.42, 6.06], [4.97, 2.61, 2.27], [8.46, 10.36, 9.11], [10.83, 4.77, 3.02], [6.8, 8.25, 0.37], [7.25, 1.56, 8.03], [7.87, 6.71, 3.29], [0.22, 2.43, 10.55], [0.34, 10.67, 9.89], [2.78, 5.12, 1.69], [4.63, 0.08, 8.15], [8.03, 3.12, 3.7], [2.18, 8.47, 3.49], [10.65, 5.38, 8.65], [5.86, 1.68, 5.6], [3.99, 7.93, 5.91], [6.82, 5.13, 1.17], [2.85, 10.92, 10.82], [4.84, 3.09, 7.7], [8.29, 3.49, 6.47], [8.76, 2.59, 0.51], [6.93, 0.87, 2.67], [6.05, 5.72, 6.56], [8.15, 7.64, 8.31]], "Si": [[8.52, 2.1, 7.27], [6.46, 4.67, 10.57], [0.63, 9.54, 8.77]]}}, "density": {"method": "The volume that VASP's r²SCAN+rVV10 gave after the learned potential's quench.", "known_error": "It was 4% from the measured density (root mean square) in 45 oxide glasses and dense films.", "g_per_cm3": 6.57}, "thermal_conductivity": {"method": "Calculated by the harmonic theory of Allen and Feldman, in r²SCAN+rVV10 without spin, by our plane-wave PAW DFT code. That relaxed the cell's atoms again at its volume, to 0.003 eV/Å, and found its force constants by perturbation theory, at 500 eV and Γ. They were interpolated to 4×4×4 wavevectors, with the long-ranged forces of the Born charges. A mode's diffusivity sums its couplings to the others by the heat flux, and we gave that sum's delta function a Gaussian's standard deviation of 1 meV, which is four spacings of the lower half of the modes. The modes have Bose–Einstein statistics, and the structure is frozen at every temperature. Anharmonicity, the long free paths of sound waves, any electrons' heat and a film's interfaces are left out.", "known_error": "It usually reads low, and it failed its check on films. For about 55 bulk oxide glasses at room temperature, it gave a median 0.8 of the measured value, and 0.65 to 1.1 for eight in ten. About a quarter of those were measured as diffusivities, which we multiplied by our own heat capacities. For 19 oxide and nitride films the median was 0.8 too, but that range was 0.5 to 1.6, and it predicted the changes between one laboratory's films no better than assuming none. In–Zn and In–Ga–Zn oxides read 0.45 to 0.75, and no oxide of Hf or Zr could be checked. Other temperatures are nearly unchecked, and the cold values can be much lower still, as Si₃N₄'s was at 100 K.", "at_300_k_w_per_m_k": 0.759, "along_x_y_and_z_at_300_k_w_per_m_k": [0.669, 0.813, 0.795], "by_temperature_w_per_m_k": {"100 K": 0.428, "150 K": 0.562, "200 K": 0.654, "250 K": 0.716, "300 K": 0.759, "400 K": 0.81, "500 K": 0.838, "600 K": 0.854}}, "dielectric_response": {"method": "Perturbation theory in r²SCAN+rVV10 by our DFT code, on a shifted 2×2×2 mesh, with the ions' part from the harmonic modes at Γ. One soft mode can dominate that part in a cell.", "known_error": "These weren't themselves checked against measurements. In 356 oxide cells both constants were a median 2% above those of a method in VASP, whose static constant erred by about 25% against measured oxides. That one was 1.6 to 1.8 times too high for five of nine films with much La or Zr, and only 0.4 to 0.6 of the four highest measured constants, those of Nb₂O₅, SrTa₂O₆, LaLuO₃ and a bismuth borate.", "electronic_dielectric_constant": 4.32, "static_dielectric_constant": 14.2, "mean_born_charges_e": {"In": 3.25, "O": -2.11, "Si": 3.18}}, "run_times": ["r²SCAN+rVV10 relaxation, perturbation theory with a field and Allen–Feldman sums in our DFT code (99 atoms): 512 s on 16 vCPUs (AMD EPYC)."]}